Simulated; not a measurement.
{"formula": "Ca2CoRh4B4", "space_group": "Fmmm", "property": "electric field gradients and quadrupole couplings", "method": {"name": "r²SCAN", "program": "dft", "known_error": "In our tests on 74 crystals, 83 quadrupole couplings of various elements lay typically 10% from the measured ones, and within 25% four times in five, though small ones can be far off."}, "notes": ["The gradients are for atoms at rest. Vzz is the tensor's principal value of largest size. A coupling is the size of eQVzz/h, for the isotope's tabulated quadrupole moment Q (Stone, IAEA, INDC(NDS)-0833, 2021). A site's number counts its element's sites in the structure's order.", "The remaining notes are on the crystal's structure and ground state.", "r²SCAN puts the magnetic metals Cr, Fe and Co too low in energy beside many of their compounds, so one that has been made can seem unstable, most of all where that element is among its competing phases."], "caution": "Some of these results are doubtful; see the notes after them.", "values": {"sites": {"Ca": {"Vzz_1e21_V_per_m2": -3.52, "asymmetry": 0.9, "isotope": "43Ca", "quadrupole_coupling_size_MHz": 3.47, "highest_NQR_line_MHz": 0.679}, "Co": {"Vzz_1e21_V_per_m2": -2.93, "asymmetry": 0.07, "isotope": "59Co", "quadrupole_coupling_size_MHz": 29.7, "highest_NQR_line_MHz": 6.36}, "Rh1": {"Vzz_1e21_V_per_m2": 4.28, "asymmetry": 0.1}, "Rh2": {"Vzz_1e21_V_per_m2": 9.67, "asymmetry": 0.48}, "B": {"Vzz_1e21_V_per_m2": 0.85, "asymmetry": 0.91, "Vzz_axis": "at 85° to its shortest bond (to Co)", "isotope": "11B", "quadrupole_coupling_size_MHz": 0.83, "highest_NQR_line_MHz": 0.469}}}, "structure": {"cell": {"a": 5.451, "b": 9.355, "c": 11.16}, "sites": [["Ca", "8i", 0, 0, 0.36], ["Co", "4a", 0, 0, 0], ["Rh", "8e", 0.25, 0.25, 0], ["Rh", "8f", 0.25, 0.25, 0.25], ["B", "16m", 0, 0.1512, 0.1289]], "relaxed_in": "r²SCAN", "starting_structure": "a calculated one from the Open Quantum Materials Database"}, "ground_state": {"method": "r²SCAN", "program": "dft", "energy_above_hull_meV_per_atom": 36, "magnetic_order": "none"}, "notes_on_the_results": {"notes": ["By Löwdin's projections, B's p orbital along the axis of Vzz holds 0.78 electrons, and the two across it 0.88 each on average. These counts move charge from anions to cations, so they compare only between sites with like neighbours, and to about 0.03 electron. In our tests an imbalance of under 0.2 electron followed the gradient poorly.", "At Ca, Co, Rh1 and Rh2, a coarser mesh of k-points may change the gradient by up to a quarter, or by 0.04 × 10²¹ V/m² where it is small.", "Where the asymmetry is near 1, Vzz's sign and axis say little."]}, "run_times": {"this_property": ["r²SCAN single point with electric field gradients, 2 runs (11 atoms): 10 s (9×9×9 k-mesh) and 11 s (1,372 k-points) on 16 vCPUs (AMD EPYC).", "r²SCAN single point (11 atoms, 9×9×9 k-mesh): 11 s on 16 vCPUs (AMD EPYC).", "Together these used 8.5 vCPU-minutes."]}}